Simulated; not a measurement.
{"formula": "La2Be2O5", "space_group": "C2/c", "property": "phonon spectrum", "method": {"name": "harmonic phonons by finite displacements in r²SCAN", "program": "The DFT code for the forces and phonopy 4.13 for the interpolation, with our own scripts for the force constants and sums", "known_error": "In our tests of r²SCAN on insulators without moments, the highest optical frequency at Γ, without any longitudinal shift, was typically 1.3% from the measured one (91 crystals) and the entropy at 298 K 1.2% (62), with nine in ten within about 6 and 4%, but one soft polar mode was 30% too low."}, "notes": ["The force constants are from frozen waves at 6 distinct wavevectors, on a superlattice that is at least 10 Å across.", "The LO–TO splitting is from Born charges and ε∞ found by perturbation theory with r²SCAN.", "The optical frequencies at Γ are without the shift of the longitudinal modes.", "The sums over the modes are given whether or not the crystal survives to each temperature, and leave out anharmonicity and thermal expansion.", "An instability between the calculated wavevectors could be missed, as could a weak one to a uniform strain.", "The Debye temperature is that of a Debye spectrum with the same mean frequency, and can lie far from the usual one, which rests on the sound waves.", "The dispersion's lines are in the reciprocal axes of the conventional cell, and run from Γ up to the wave that doubles the primitive cell. A point with * is interpolated, which is least sure for the lowest branches, and can make a real mode imaginary. At ζ = 0 the longitudinal modes have their shift for that direction.", "Wavevectors q are in the reciprocal axes of the conventional cell.", "The remaining notes are on the crystal's structure and ground state.", "The gap in r²SCAN is typically 20 to 30% too narrow, by our tests."], "values": {"has_imaginary_modes": false, "highest_frequency_cm-1": 909, "optical_frequencies_at_gamma_cm-1": [56, 66, 87, 88, 92, 106, 124, 153, 156, 160, 164, 200, 201, 215, 226, 250, 269, 276, 282, 327, 329, 339, 355, 360, 371, 381, 400, 427, 440, 458, 491, 503, 512, 526, 528, 567, 589, 607, 637, 642, 672, 686, 697, 730, 730, 740, 806, 813, 829, 830, 831], "highest_longitudinal_frequency_at_gamma_cm-1": 909, "frequencies_at_zone_boundary_cm-1": {"q = (1, 0, 0)": [32, 62, 72, 78, 97, 118, 120, 130, 137, 150, 162, 178, 191, 197, 204, 216, 224, 250, 260, 278, 293, 304, 341, 343, 358, 359, 362, 380, 388, 400, 404, 423, 469, 479, 486, 507, 557, 567, 573, 582, 606, 615, 640, 677, 686, 696, 734, 754, 796, 799, 813, 815, 856, 864], "q = (1, 0, 1/2)": [51, 51, 98, 98, 104, 104, 124, 124, 151, 151, 160, 160, 197, 197, 227, 227, 239, 239, 266, 266, 300, 300, 335, 335, 360, 360, 371, 371, 378, 378, 392, 392, 505, 505, 526, 526, 532, 532, 571, 571, 624, 624, 637, 637, 706, 706, 740, 740, 801, 801, 833, 833, 839, 839], "q = (0, 0, 1/2)": [52, 52, 71, 71, 81, 81, 104, 104, 131, 131, 143, 143, 162, 162, 191, 191, 247, 247, 265, 265, 288, 288, 331, 331, 352, 352, 371, 371, 385, 385, 436, 436, 467, 467, 518, 518, 547, 547, 576, 576, 635, 635, 654, 654, 703, 703, 726, 726, 801, 801, 829, 829, 845, 845], "q = (1/2, 1/2, 0)": [53, 75, 76, 88, 102, 103, 106, 128, 145, 147, 150, 168, 178, 196, 203, 223, 225, 252, 253, 263, 276, 279, 291, 315, 326, 354, 362, 385, 397, 397, 437, 448, 481, 484, 506, 522, 531, 539, 560, 613, 619, 624, 659, 666, 683, 689, 743, 760, 761, 803, 811, 817, 865, 869], "q = (1/2, 1/2, 1/2)": [63, 85, 88, 92, 101, 113, 115, 121, 136, 144, 146, 157, 176, 193, 206, 207, 233, 245, 257, 271, 281, 286, 289, 322, 334, 350, 351, 383, 393, 397, 423, 434, 490, 493, 505, 521, 530, 548, 564, 605, 611, 632, 660, 670, 704, 704, 713, 761, 766, 793, 806, 828, 863, 866]}, "dispersion_cm-1": {"(ζ, 0, 0)": {"ζ = 0": [0, 0, 0, 66, 87, 88, 92, 101, 106, 131, 153, 156, 160, 166, 201, 204, 215, 231, 249, 269, 282, 327, 329, 339, 355, 360, 371, 378, 381, 400, 428, 440, 458, 491, 509, 512, 526, 530, 571, 589, 637, 642, 654, 672, 697, 698, 730, 730, 780, 806, 829, 830, 831, 870], "ζ = 1/2*": [56, 61, 75, 84, 91, 106, 128, 130, 135, 140, 158, 161, 164, 192, 194, 209, 241, 251, 258, 261, 272, 298, 306, 322, 354, 363, 364, 384, 386, 398, 424, 424, 481, 487, 512, 520, 531, 559, 561, 580, 628, 640, 640, 659, 695, 701, 732, 743, 795, 805, 809, 830, 841, 865], "ζ = 1": [32, 62, 72, 78, 97, 118, 120, 130, 137, 150, 162, 178, 191, 197, 204, 216, 224, 250, 260, 278, 293, 304, 341, 343, 358, 359, 362, 380, 388, 400, 404, 423, 469, 479, 486, 507, 557, 567, 573, 582, 606, 615, 640, 677, 686, 696, 734, 754, 796, 799, 813, 815, 856, 864]}, "(0, ζ, 0)": {"ζ = 0": [0, 0, 0, 56, 72, 87, 88, 92, 124, 146, 153, 156, 160, 164, 200, 214, 215, 226, 266, 269, 276, 327, 329, 339, 355, 360, 371, 373, 381, 400, 427, 440, 458, 491, 503, 523, 528, 528, 567, 589, 607, 642, 672, 680, 686, 697, 730, 730, 740, 813, 826, 829, 831, 909], "ζ = 1/2*": [41, 69, 72, 79, 89, 109, 122, 125, 138, 142, 146, 167, 181, 194, 194, 212, 221, 245, 247, 274, 280, 284, 314, 326, 336, 350, 378, 385, 394, 400, 430, 453, 460, 489, 500, 527, 538, 543, 552, 592, 613, 619, 667, 673, 683, 690, 738, 751, 769, 797, 820, 830, 840, 889], "ζ = 1": [32, 62, 72, 78, 97, 118, 120, 130, 137, 150, 162, 178, 191, 197, 204, 216, 224, 250, 260, 278, 293, 304, 341, 343, 358, 359, 362, 380, 388, 400, 404, 423, 469, 479, 486, 507, 557, 567, 573, 582, 606, 615, 640, 677, 686, 696, 734, 754, 796, 799, 813, 815, 856, 864]}, "(0, 0, ζ)": {"ζ = 0": [0, 0, 0, 61, 66, 87, 88, 92, 106, 126, 153, 156, 160, 191, 201, 215, 222, 246, 249, 269, 282, 327, 327, 329, 355, 360, 371, 373, 381, 400, 430, 440, 458, 491, 508, 512, 526, 536, 567, 589, 635, 637, 642, 672, 697, 718, 730, 730, 784, 806, 829, 830, 831, 857], "ζ = 1/4*": [36, 40, 59, 68, 73, 84, 87, 105, 106, 128, 145, 151, 158, 192, 192, 202, 232, 250, 252, 263, 301, 301, 331, 333, 337, 367, 369, 380, 383, 388, 434, 435, 465, 475, 514, 518, 532, 549, 562, 590, 635, 635, 644, 668, 698, 712, 727, 729, 790, 807, 826, 831, 836, 854], "ζ = 1/2": [52, 52, 71, 71, 81, 81, 104, 104, 131, 131, 143, 143, 162, 162, 191, 191, 247, 247, 265, 265, 288, 288, 331, 331, 352, 352, 371, 371, 385, 385, 436, 436, 467, 467, 518, 518, 547, 547, 576, 576, 635, 635, 654, 654, 703, 703, 726, 726, 801, 801, 829, 829, 845, 845]}}, "density_of_states": {"bin_width_cm-1": 50, "percent_of_modes": [1, 9, 10, 8, 6, 8, 6, 8, 4, 4, 7, 4, 5, 5, 4, 3, 6, 2, 0]}, "mean_frequency_cm-1": 407, "mean_frequency_by_element_cm-1": {"La": 135, "Be": 662, "O": 415}, "debye_temperature_of_the_mean_frequency_K": 781, "widest_gap_cm-1": 0, "zero_point_energy_meV_per_atom": 75.8, "vibrational_free_energy_meV_per_atom": {"50 K": 76, "100 K": 74, "200 K": 65, "298 K": 50, "600 K": -32, "1000 K": -194}, "vibrational_entropy_J_per_K_mol_atoms": {"50 K": 1.4, "100 K": 4.9, "200 K": 12.0, "298 K": 18.3, "600 K": 32.6, "1000 K": 44.6}, "isochoric_heat_capacity_J_per_K_mol_atoms": {"50 K": 3.0, "100 K": 7.2, "200 K": 13.7, "298 K": 17.8, "600 K": 22.6, "1000 K": 24.0}, "isochoric_specific_heat_at_298_K_J_per_g_K": 0.426, "mean_on_site_force_constant_N_per_m": {"La": 203, "Be": 248, "O": 196}, "rms_displacement_along_one_axis_at_298_K_Å": {"La": 0.075, "Be": 0.074, "O": 0.089}, "rms_displacement_along_one_axis_at_0_K_Å": {"La": 0.034, "Be": 0.058, "O": 0.058}, "rms_displacement_by_axis_at_298_K_Å": {"La": {"a": 0.08, "b": 0.073, "c": 0.071}, "Be": {"a": 0.075, "b": 0.072, "c": 0.075}, "O": {"a": 0.088, "b": 0.087, "c": 0.09}}}, "structure": {"cell": {"a": 7.533, "b": 7.35, "c": 7.432, "beta": 91.55}, "sites": [["La", "8f", 0.2369, 0.4646, 0.6957], ["Be", "8f", 0.0306, 0.2175, 0.9696], ["O", "4a", 0, 0, 0], ["O", "4c", 0.25, 0.25, 0], ["O", "4e", 0, 0.7492, 0.25], ["O", "8f", 0.0982, 0.3434, 0.4167]], "relaxed_in": "r²SCAN", "starting_structure": "a calculated one from the Materials Project"}, "ground_state": {"method": "r²SCAN", "program": "dft", "energy_above_hull_meV_per_atom": 10, "magnetic_order": "none"}, "notes_on_the_results": {"notes": ["The zone's boundary is listed only where a wave doubles the cell. The softest mode there has 88% of its kinetic energy on La and 11% on O.", "The spectrum has no gap wider than 6 cm⁻¹."]}, "run_times": {"this_property": ["r²SCAN single point, 35 runs (18 atoms, 64 k-points): 14 to 23 s each on 4 vCPUs (AMD EPYC), summing to 13 min.", "r²SCAN single point, 102 runs (36 atoms, 32 k-points): 10 to 23 s each on 16 vCPUs, summing to 28 min.", "r²SCAN DFPT permittivity and Born charges with their ground state (18 atoms, 45 k-points, further k-points of its own for the field's response): 11 s on 16 vCPUs (AMD EPYC).", "phonopy, phonon spectrum and thermal properties from given force constants (18 atoms): 13 s on 4 vCPUs (Intel Xeon).", "phonopy, phonon density of states from given force constants (18 atoms): 6 s on 4 vCPUs (Intel Xeon).", "phonopy, phonon dispersion from given force constants (18 atoms): 2 s on 4 vCPUs (Intel Xeon).", "Together these used 8.3 vCPU-hours."]}}